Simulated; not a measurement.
{"formula": "Nb5Si3P", "space_group": "P6_3/mcm", "property": "relaxed structure and formation energy", "method": {"name": "r²SCAN", "program": "dft", "known_error": "On alloys and other crystals with few anions or none in our tests, it missed measured formation enthalpies by 0.05 eV per atom and volumes by 1.5% on average. Its competing phases and elements may have used any of our builds. Put on one zero, their energies agreed within 0.13 meV per atom in nine of ten, but about one magnetic run in fifty ended in another state."}, "notes": ["A learned potential took the relaxation's first steps, and DFT finished it. No distortion of lower symmetry was looked for, except any that an order of spins or orbitals brings, so the crystal may be unstable against one.", "The hull is built from a list of measured and predicted phases of these elements, in the same method. Most of those were relaxed by a learned potential and then loosely by DFT, which in a few left the potential's cell as it was.", "In our tests the cohesive energies of 22 transition metals missed by 0.4 eV per atom on average, and a compound carries its elements' errors in proportion.", "The states at the Fermi level are averaged over about 0.1 eV.", "A label such as Nb1 counts that element's sites, in the structure's order.", "The formation energy is relative to bcc Nb, diamond Si and black P (measured enthalpies usually start from red P or else from white P, which lies higher).", "Our list of phases has no other structure of this formula, so none was compared."], "values": {"formation_energy_eV_per_atom": -0.691, "energy_above_hull_meV_per_atom": 100, "cohesive_energy_eV_per_atom": 6.2, "band_gap_eV": 0.0, "states_at_fermi_level_per_eV_per_atom": 0.57, "unenhanced_sommerfeld_coefficient_mJ_per_K2_per_mol_of_atoms": 1.35, "density_g_per_cm3": 6.86, "volume_Å3_per_atom": 15.6, "magnetic_order": "none", "dimensions_of_bonding": 3, "is_polar": false, "nearest_neighbours_Å": {"Nb–P": 2.46, "Nb–Si": 2.6, "Nb–Nb": 2.68}, "neighbours": {"Nb1": "8 Nb (2 at 2.68 and 6 at 3.19 Å) and 6 Si at 2.73 Å", "Nb2": "2 P at 2.46 Å, 5 Si (1 at 2.60, 2 at 2.74 and 2 at 2.88 Å) and 10 Nb (4 at 3.19, 4 at 3.38 and 2 at 3.57 Å)", "Si": "9 Nb at 2.60 to 2.88 Å", "P": "6 Nb at 2.46 Å and 2 P at 2.68 Å"}, "shortest_distances_of_other_pairs_Å": {"Si–Si": 3.09}, "lowest_mixture_of_other_formulas": [{"formula": "Nb5Si3", "space_group": "I4/mcm", "share_of_atoms": 0.635, "formation_energy_eV_per_atom": -0.738, "structure_is_from": "the Materials Project"}, {"formula": "NbP", "space_group": "I4_1md", "share_of_atoms": 0.222, "formation_energy_eV_per_atom": -1.107, "structure_is_from": "the Materials Project"}, {"formula": "NbSi2", "space_group": "P6_422", "share_of_atoms": 0.143, "formation_energy_eV_per_atom": -0.535, "structure_is_from": "the Materials Project"}], "energy_above_that_mixture_meV_per_atom": 100}, "structure": {"cell": {"a": 7.775, "c": 5.363}, "sites": [["Nb", "4d", "1/3", "2/3", 0], ["Nb", "6g", 0.2649, 0, 0.25], ["Si", "6g", 0.5993, 0, 0.25], ["P", "2b", 0, 0, 0]], "relaxed_in": "r²SCAN", "before_relaxation": {"source": "a calculated one from the Open Quantum Materials Database", "space_group": "P6_3/mcm", "cell": {"a": 7.803, "c": 5.39}, "sites": [["Nb", "4d", "1/3", "2/3", 0], ["Nb", "6g", 0.2653, 0, 0.25], ["Si", "6g", 0.5999, 0, 0.25], ["P", "2b", 0, 0, 0]]}}, "notes_on_the_results": {"notes": ["The relaxed crystal is itself among the listed phases, one from the Materials Project, and the Materials Project or the COD lists a sample in its space group.", "No lower state came from starting with parallel or opposed spins."]}, "run_times": {"relaxation_and_ground_state": ["The learned potential PET-MAD, first guess at the structure, which DFT may not use (18 atoms): 12 s on 4 vCPUs (AMD EPYC).", "r²SCAN single point, 7 runs (18 atoms): from 17 s (175 k-points, light settings) to 29 s (175 k-points, spin-polarised, light settings) on 4 vCPUs (Intel Xeon), summing to 2.7 min.", "r²SCAN single point, 6 runs: from 11 s (18 atoms, 175 k-points, spin-polarised, light settings) to 70 s (36 atoms, 144 k-points, spin-polarised, light settings) on 16 vCPUs (Intel Xeon), summing to 2.6 min.", "r²SCAN relaxation, 2 runs (18 atoms, 5 steps): 9 s (175 k-points) and 15 s (441 k-points) on 16 vCPUs (Intel Xeon).", "r²SCAN single point with band energies (18 atoms, 200 k-points, bands at 96 k-points): 16 s on 16 vCPUs (Intel Xeon).", "Together these used 64 vCPU-minutes."]}}